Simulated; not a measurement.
{"formula": "Tb3CuSiSe7", "space_group": "P6_3", "property": "point defect", "of": {"defect": "Si on Cu's site"}, "method": {"name": "r²SCAN supercell at one k-point, searched from several starting structures in PBEsol, corrected for its size, and set against HSE06's band edges", "program": "VASP 6.6.1, with our DFT code for the band edges and the permittivity, and pydefect 0.10.1 for the correction"}, "notes": ["Charges from +3 to −3 were calculated, in a supercell of 48 atoms whose images lie 10.3 Å apart. There, at one mean-value k-point, away from Γ, VASP relaxed 23 defect structures with PBEsol, and then, with r²SCAN, the best at each charge that the defect held. A relaxation stops, often at its first step in the second functional, once it is predicted to gain under 4 meV more in the first or 8 meV in the second, and that gain is counted. One that runs out of steps may have up to 50 meV left. The size correction (after Kumagai and Oba) uses a static permittivity of 15.8 to 17.4 by axis.", "Aligned by the mean electrostatic potential, HSE06's valence-band top lies 0.39 eV below r²SCAN's, and its conduction-band bottom 0.12 eV above r²SCAN's, whose gap is 1.84 eV with the supercell's settings. The 4f electrons of Tb are held in the core, so any band edge, level or trapping that they would bring is left out. Unless it is said below, a deep level stays put while those edges move, so its depth changes by that edge's shift.", "Only the nearest neighbours are listed, so longer bonds may be left out.", "The remaining notes are on the crystal's structure and ground state.", "Tb is calculated as trivalent, with its 4f electrons held in the core, so their moment and levels are left out. Its PAW file is pslibrary's, regenerated with an added f projector that was set by agreement with VASP.", "r²SCAN puts Cu's and Ag's filled d levels too high, so such a compound's gap is typically 0.6 to 1.1 eV too narrow, and can close."], "caution": "Some of these results are doubtful; see the notes after them.", "values": {"host_band_gap_eV": 2.35, "stable_charges": [2, 1, -1], "further_charges_may_be_stable": true, "transition_levels": [{"charges": "+2/+1", "above_valence_band_eV": 0.99, "below_conduction_band_eV": 1.36}, {"charges": "+1/-1", "above_valence_band_eV": 2.09, "below_conduction_band_eV": 0.27}], "formation_energy_with_fermi_level_at_valence_band_top_eV": {"+2": -0.7, "+1": 0.29, "-1": 4.47, "-2": 6.89, "-3": 9.54}, "formation_energy_with_fermi_level_in_mid_gap_eV": 1.47, "growth_for_these_energies": {"favours_the_defect": "most", "chemical_potentials_from_elements_at_0_K_eV": {"Si": 0.0, "Cu": -0.15}, "in_equilibrium_with": ["elemental Si", "solid Tb₂Se₃ (structure by analogy)", "solid SiSe₂ (structure by analogy)"]}, "opposite_growth": {"chemical_potentials_from_elements_at_0_K_eV": {"Si": -1.52, "Cu": -0.29}, "in_equilibrium_with": ["solid Tb₂Se₃ (structure by analogy)", "solid Cu₃SiSe₄ from OQMD", "solid Tb₈Se₁₅ from the Materials Project"], "adds_to_formation_energy_eV": 1.38}, "unpaired_electrons": {"+2": 1, "+1": 0, "-1": 0}, "capture_of_a_carrier": {"charge_before": 2, "captures": "electron", "zero_phonon_line_eV": 1.36, "relaxation_energy_eV": 0.27, "mean_phonon_energy_meV": 26, "huang_rhys_factor": 10.5, "classical_barrier_to_nonradiative_capture_eV": 1.09, "emission_peak_if_radiative_eV": 1.09, "emission_width_at_300_K_eV": 0.29}}, "structure": {"cell": {"a": 10.329, "c": 6.017}, "sites": [["Tb", "6c", 0.1328, 0.3562, 0], ["Cu", "2a", 0, 0, 0.452], ["Si", "2b", "1/3", "2/3", 0.5903], ["Se", "2b", "1/3", "2/3", 0.2162], ["Se", "6c", 0.0985, 0.2595, 0.468], ["Se", "6c", 0.1017, 0.5794, 0.7425]], "relaxed_in": "r²SCAN", "starting_structure": "a calculated one from the Materials Project"}, "ground_state": {"method": "r²SCAN", "program": "our DFT code", "energy_above_hull_meV_per_atom": 0, "magnetic_order_without_4f_moments": "none"}, "notes_on_the_results": {"notes": ["The level (+1/−1) is where those two charges cross, but the charge 0 may be stable between them, since its electron might trap itself in so polar a crystal, and no distortion that would trap it was calculated. The charge of −1 may not be stable at all, since the state at a charge of 0 may lie lower. It isn't clear whether one of its orbitals shifts with a band edge from r²SCAN to HSE06, which leaves its level (+3/+2) unsettled.", "At a charge of +3, it has 3 Se at 2.30 Å and 1 Cu at 2.32 Å, where Cu had 3 Se at 2.35 Å, and lies 0.9 Å off the site. At a charge of +2, with one unpaired electron and 52% of the atoms' spin on one Cu and one Si, it has 1 Cu at 2.31 Å and 3 Se at 2.34 Å, where Cu had 3 Se at 2.35 Å, and lies 0.8 Å off the site. At a charge of +1, it has 1 Cu at 2.28 Å and 3 Se at 2.42 Å, where Cu had 3 Se at 2.35 Å, and lies 0.8 Å off the site. At a charge of −1, it has 2 Cu at 2.34 to 2.37 Å, 3 Se at 2.40 to 2.79 Å and 1 Tb at 2.81 Å, where Cu had 3 Se at 2.35 Å, and 2 Cu atoms have moved 0.6 to 0.7 Å towards the defect's site.", "At a charge of −3 it or the atoms near it can rearrange, but the best such structure that was found misses being stable by 0.36 eV where it comes nearest: it has 2 Cu at 2.33 to 2.36 Å, 2 Se at 2.54 to 2.58 Å and 2 Tb at 2.69 to 2.85 Å, where Cu had 3 Se at 2.35 Å (of which 1 Se is now 3.31 Å away), and lies 0.5 Å off the site, and 2 Cu atoms have moved 0.7 to 0.8 Å towards the defect's site.", "At a charge of +2 the defect can capture an electron from the conduction-band bottom, which frees 1.36 eV. The atoms then move, by 2.3 amu^½ Å in mass-weighted distance, and give 0.27 eV to phonons, so the emission peaks at 1.09 eV. Of that relaxation, 0.09 eV is the correction for the cell's size, mostly for the ions' polarisation beyond it. The motion and its forces are only those within the cell. By the forces that set off that motion, the phonons' mean energy is 26 meV, and so the Huang–Rhys factor is 11. That makes the band 0.20 eV wide at half its height in the cold, and 0.29 eV at 300 K. The two states' parabolas cross 1.1 eV up, which is the classical barrier to capture without light. Any error in HSE06's gap passes into these energies. Stiff modes rule the phonons' mean energy, so the Huang–Rhys factor is a lower bound. In our tests in GaN, this method's emission peaks were 0.15 to 0.9 eV too low.", "These further numbers aren't settled. By r²SCAN's own states, at +3, +2, +1, 0, −1, −2 and −3, (+1/0) lies 0.11 eV inside the conduction band. A carrier in a wide orbital is counted from its band edge there, and moves with it from r²SCAN to HSE06. The energy of so spread an electron depends on the cell. At its one k-point, the perfect crystal's lowest empty level lies 0.32 eV above the conduction-band bottom.", "The energy at a charge of +3 turns on whether one of its orbitals shifts with a band edge from r²SCAN to HSE06, so neither that nor its levels are settled. Whether a charge more positive than +2 is stable isn't known, since that turns on an energy that this method can't give.", "These numbers aren't settled, and are only for information. With the Fermi level at the valence-band top, the formation energy came out at −1.11 eV at a charge of +3. Counted from the valence-band top, the runs put the level (+3/+2) at 0.42 eV.", "With the Fermi level less than 0.35 eV above the valence-band top its energy is below zero, so it would form until it had pushed the Fermi level back."], "on_the_method": {"known_error": "This sort of defect wasn't checked systematically, but donors' levels deeper than 0.1 eV were 0.4 eV from measured ones on average, and anion vacancies' 0.6 eV; formation energies were 0.5 eV off for Schottky and Frenkel pairs, nearly all in halides, and a like calculation of neutral oxygen vacancies was 0.8 eV off."}}, "run_times": {"this_property": ["Our DFT code, r²SCAN single point (24 atoms, 36 k-points): 37 s on 4 vCPUs (Intel Xeon).", "Our DFT code, HSE06 single point with band energies (24 atoms, 36 k-points, bands at 2 k-points): 7.5 min on 32 vCPUs (Intel Xeon).", "Our DFT code, r²SCAN single point with band energies (24 atoms, 45 k-points, bands at 4 k-points): 41 s on 4 vCPUs (Intel Xeon).", "Our DFT code, r²SCAN DFPT Γ-point phonons, permittivity and Born charges with their ground state (24 atoms, 45 k-points, 288-point k-mesh for the field's response in a reduced basis): 69 min on 16 vCPUs (AMD EPYC).", "pydefect, finite-size charge corrections, 28 runs: 2 to 3 s each on 4 vCPUs (AMD EPYC), summing to 70 s.", "Its runs, timed or not, include those on the perfect crystal, and any on an element, but not those behind its hull of competing phases."]}}